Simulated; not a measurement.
{"material": "amorphous Ga₄₃Sn₄₀Zn₁₇ oxide", "nominal_atomic_percent": {"Ga": 16.44, "O": 61.76, "Sn": 15.3, "Zn": 6.5}, "how_its_cells_were_made": "The learned potential PET-MAD-S 1.6 cooled 6 melts of about 98 atoms (starting temperature 3300 to 3500 K) at 72 to 77 K/ps, with its pressure corrected to DFT's, to 45% of their starting temperature, and then to 300 K in a few ps. VASP, in r²SCAN+rVV10 without spin, then relaxed each glass's atoms and volume at 0 K. Springs kept the hot anions from pairing. So fast a quench leaves more disorder than a real glass has, and the composition may really crystallise or unmix.", "cell": "Number 3 of 6. One cell's values scatter about the glass's.", "atoms_in_the_cell": {"Ga": 16, "O": 60, "Sn": 15, "Zn": 6}, "structure": {"method": "A learned potential's quench, last relaxed in r²SCAN+rVV10 by our DFT code.", "cubic_cell_side_angstrom": 10.484, "positions_angstrom": {"Ga": [[10.06, 9.46, 2.57], [7.79, 9.43, 4.94], [6.29, 5.6, 0.32], [7.98, 10.12, 8.15], [5.21, 9.79, 7.06], [5.91, 2.63, 1.41], [7.54, 1.75, 3.97], [0.26, 1.26, 9.19], [2.13, 9.82, 7.3], [3.29, 4.22, 1.7], [6.04, 6.84, 6.21], [3.25, 0.46, 10.24], [8.02, 0.78, 0.47], [6.07, 8.49, 9.93], [10.18, 0.32, 5.87], [7.1, 7.64, 2.39]], "O": [[3.14, 8.34, 3.52], [7.6, 8.43, 8.84], [7.85, 5.87, 4.49], [1.48, 7.03, 5.4], [8.73, 9.88, 6.54], [5.52, 6.65, 9.54], [3.6, 9.57, 0.93], [1.08, 0.22, 3.01], [1.07, 2.84, 8.12], [8.04, 2.89, 7.95], [3.66, 9.81, 6.09], [6.58, 10.12, 0.29], [4.56, 3.01, 7.71], [10.14, 7.25, 9.41], [2.82, 4.55, 5.07], [5.56, 4.03, 5.59], [2.86, 6.75, 10.46], [6.68, 9.09, 3.43], [9.37, 8.56, 4.12], [0.54, 5.15, 0.71], [9.65, 7.11, 6.75], [4.14, 0.47, 3.28], [1.16, 9.74, 5.53], [5.19, 6.54, 4.46], [5.2, 4.17, 0.48], [0.81, 8.18, 1.73], [6.58, 1.17, 2.41], [0.23, 2.12, 5.76], [9.84, 4.81, 8.32], [0.54, 0.25, 7.69], [2.3, 5.46, 8.16], [4.25, 6.57, 6.79], [3.07, 5.91, 2.54], [10.44, 4.66, 5.27], [10.23, 2.88, 3.18], [7.1, 5.82, 7.27], [8.66, 8.11, 1.53], [4.55, 1.58, 0.46], [5.58, 8.06, 1.31], [7.4, 3.45, 2.99], [2.78, 1.82, 5.23], [6.69, 5.86, 2.12], [6.39, 0.61, 7.71], [2.13, 8.24, 8.15], [10.3, 2.74, 10.43], [8.98, 0.56, 9.37], [2.17, 2.92, 2.56], [10.03, 5.95, 2.98], [7.39, 2.49, 0.3], [4.76, 8.88, 8.64], [1.46, 0.78, 0.11], [8.79, 0.49, 4.32], [6.41, 8.65, 6.1], [4.77, 3.55, 2.87], [8.22, 3.13, 5.36], [9.46, 0.46, 1.59], [8.06, 5.58, 10.21], [6.11, 1.41, 5.16], [3.18, 0.58, 8.4], [2.72, 3.65, 0.01]], "Sn": [[6.44, 2.57, 6.78], [0.6, 1.78, 1.67], [8.51, 6.62, 8.4], [1.15, 4.39, 9.49], [2.81, 7.8, 1.58], [2.63, 10.21, 4.3], [6.1, 4.86, 3.82], [1.43, 3.19, 4.46], [9.65, 3.47, 6.82], [10.01, 6.8, 0.89], [3.16, 6.51, 4.53], [5.4, 10.04, 2.01], [9.02, 4.36, 3.73], [3.66, 7.09, 8.7], [10.06, 6.85, 4.84]], "Zn": [[0.89, 6.93, 7.6], [2.69, 2.05, 7.25], [4.5, 2.15, 4.27], [3.88, 4.6, 6.76], [4.35, 3.04, 9.59], [8.55, 3.65, 9.82]]}}, "density": {"method": "The volume that VASP's r²SCAN+rVV10 gave after the learned potential's quench.", "known_error": "It was 4% from the measured density (root mean square) in 45 oxide glasses and dense films.", "g_per_cm3": 6.12}, "thermal_conductivity": {"method": "Calculated by the harmonic theory of Allen and Feldman, in r²SCAN+rVV10 without spin, by our plane-wave PAW DFT code. That relaxed the cell's atoms again at its volume, to 0.003 eV/Å, and found its force constants by perturbation theory, at 500 eV and Γ. They were interpolated to 4×4×4 wavevectors, with the long-ranged forces of the Born charges. A mode's diffusivity sums its couplings to the others by the heat flux, and we gave that sum's delta function a Gaussian's standard deviation of 1.1 meV, which is four spacings of the lower half of the modes. The modes have Bose–Einstein statistics, and the structure is frozen at every temperature. Anharmonicity, the long free paths of sound waves, any electrons' heat and a film's interfaces are left out.", "known_error": "It usually reads low, and it failed its check on films. For about 55 bulk oxide glasses at room temperature, it gave a median 0.8 of the measured value, and 0.65 to 1.1 for eight in ten. About a quarter of those were measured as diffusivities, which we multiplied by our own heat capacities. For 19 oxide and nitride films the median was 0.8 too, but that range was 0.5 to 1.6, and it predicted the changes between one laboratory's films no better than assuming none. In–Zn and In–Ga–Zn oxides read 0.45 to 0.75, and no oxide of Hf or Zr could be checked. Other temperatures are nearly unchecked, and the cold values can be much lower still, as Si₃N₄'s was at 100 K.", "at_300_k_w_per_m_k": 0.886, "along_x_y_and_z_at_300_k_w_per_m_k": [0.881, 0.827, 0.95], "by_temperature_w_per_m_k": {"100 K": 0.49, "150 K": 0.651, "200 K": 0.759, "250 K": 0.834, "300 K": 0.886, "400 K": 0.95, "500 K": 0.986, "600 K": 1.01}}, "dielectric_response": {"method": "Perturbation theory in r²SCAN+rVV10 by our DFT code, on a shifted 2×2×2 mesh, with the ions' part from the harmonic modes at Γ. One soft mode can dominate that part in a cell.", "known_error": "These weren't themselves checked against measurements. In 356 oxide cells both constants were a median 2% above those of a method in VASP, whose static constant erred by about 25% against measured oxides. That one was 1.6 to 1.8 times too high for five of nine films with much La or Zr, and only 0.4 to 0.6 of the four highest measured constants, those of Nb₂O₅, SrTa₂O₆, LaLuO₃ and a bismuth borate.", "electronic_dielectric_constant": 4.11, "static_dielectric_constant": 15.7, "mean_born_charges_e": {"Ga": 3.08, "O": -2.06, "Sn": 4.07, "Zn": 2.21}}, "run_times": ["r²SCAN+rVV10 relaxation, perturbation theory with a field and Allen–Feldman sums in our DFT code (97 atoms): 660 s on 16 vCPUs (AMD EPYC)."]}